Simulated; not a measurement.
{"formula": "SnMoF5", "space_group": "C2/c", "property": "surface energy and band edges", "of": {"face": "(0 1 0)", "termination": "Sn, with 2 F at 1.68 Å, F at 2.70 Å, 2 F at 2.94 Å and 2 Mo at 3.47 Å beneath it as cut"}, "method": {"name": "r²SCAN+U (U = 2.7 eV on Mo) on a slab, with HSE06 for the band edges that are marked so", "program": "dft", "known_error": "Magnets with a gap are untested, and on ten faces of other crystals ionisation energies were on average 0.8 eV too low in r²SCAN and 0.4 eV off in HSE06, and up to 1.7 and 1.1 too low. No slab in those tests had a U."}, "notes": ["The slab was started in the crystal's magnetic order, and no other was tried at the face.", "The band edges are the crystal's own, and leave out the face's states in the gap.", "The moments are sizes, for each element's outermost atoms, however deep those lie. Each is within a sphere whose radius is about 0.4 of its atom's shortest bond, so a change in that bond at the face changes the value by that alone.", "The cut isn't flat, but goes round some atoms.", "The cut breaks 7.1 Sn–F (2.33 Å) bonds per nm², for the two new faces together.", "With a U, the d or f electrons at a face may have several states, and no other was sought.", "The slab is bare and stoichiometric. A learned potential (PET-OMat) chose its cut and starting positions, from which r²SCAN+U relaxed it, with its middle held. A reconstruction may have been missed.", "The values leave out spin–orbit coupling.", "The remaining notes are on the crystal's structure and ground state.", "The gap in r²SCAN+U may be too narrow, but a U on Mo or W can also open a gap in a crystal that is really a metal.", "r²SCAN+U can choose the wrong magnetic order, or give one to a crystal that really has none."], "caution": "Some of these results are doubtful; see the notes after them.", "values": {"surface_energy_J_per_m2": 0.4, "ionisation_energy_eV": 5.31, "electron_affinity_eV": 1.59, "ionisation_energy_hse06_eV": 5.08, "electron_affinity_hse06_eV": 1.23, "gap_at_face_eV": 3.6, "empty_surface_states_below_conduction_bottom_eV": 0.12, "tensile_surface_stress_averaged_over_directions_N_per_m": 0.1, "outer_atoms_move_out_from_slab_middle_A": {"Sn": -0.6}, "moment_within_spheres_of_topmost_atoms_μB": {"Mo": 1.69}, "their_moment_within_spheres_in_the_crystal_μB": {"Mo": 1.75}}, "structure": {"cell": {"a": 7.388, "b": 7.553, "c": 7.712, "beta": 98.44}, "sites": [["Sn", "4e", 0, 0.5402, 0.25], ["Mo", "4a", 0, 0, 0], ["F", "4e", 0, 0.1028, 0.25], ["F", "8f", 0.0974, 0.2369, 0.6168], ["F", "8f", 0.2702, 0.0703, 0.0103]], "relaxed_in": "r²SCAN+U (U = 2.7 eV on Mo)", "starting_structure": "a calculated one from the Alexandria database", "slab": {"atoms": 70, "thickness_A": 18.9, "surface_cell": {"a": 7.39, "b": 7.71, "gamma": 81.6}}}, "ground_state": {"method": "r²SCAN+U", "program": "dft", "energy_above_hull_meV_per_atom": 25, "magnetic_order": "antiferromagnetic"}, "notes_on_the_results": {"notes": ["Relaxing forms new Sn–F bonds of 2.20 Å in place of severed ones.", "It moves F atoms by up to 1.4 Å, so the values are of a face that has rearranged, and may no longer end as it was cut.", "Relaxed in a learned potential, the crystal itself gains a little by distorting, which may have lowered this surface energy by up to 0.03 J/m².", "The remaining notes are on the crystal's structure and ground state.", "The crystal's relaxation moved far from the starting structure."]}, "run_times": {"this_property": ["The learned potential PET-OMat, first guess at the structure, which DFT may not use (14 atoms): 9 s on 4 vCPUs (Intel Xeon).", "The learned potential PET-OMat, screening and relaxations of candidate slabs, 4 runs: from 87 s (at most 96 atoms, 1 face) to 7.2 min (at most 96 atoms, 13 faces) on 16 vCPUs (AMD EPYC), summing to 18 min.", "r²SCAN+U relaxation in a fixed cell (28 atoms, 12 k-points, spin-polarised, cell with vacuum, 5 steps): 80 s on 4 vCPUs (AMD EPYC 9R45).", "r²SCAN+U relaxation in a fixed cell, 5 runs (spin-polarised, cell with vacuum): from 27 s (42 atoms, 9 k-points, 5 steps) to 3.8 min (70 atoms, 9 k-points, 8 steps) on 16 vCPUs, summing to 9.9 min.", "r²SCAN+U single point, 2 runs (spin-polarised): 27 s (14 atoms, 60 k-points) and 53 s (28 atoms, 12 k-points, cell with vacuum) on 4 vCPUs (Intel Xeon 6975P-C).", "r²SCAN+U single point, 9 runs (spin-polarised): from 11 s (14 atoms, 63 k-points) to 96 s (70 atoms, 9 k-points, cell with vacuum) on 16 vCPUs, summing to 6.4 min.", "r²SCAN+U single point with band energies, 3 runs (spin-polarised, cell with vacuum): from 2.4 min to 4.0 min (both of those: 70 atoms, 9 k-points, bands at 20 k-points) on 16 vCPUs (Intel Xeon), summing to 8.9 min.", "r²SCAN+U single point with band energies, 2 runs (14 atoms, bands at 1 k-point, spin-polarised): 19 s (30 k-points) and 31 s (45 k-points) on 4 vCPUs (Intel Xeon).", "HSE06 single point with band energies (14 atoms, 30 k-points, bands at 2 k-points, spin-polarised): 18 s on 16 vCPUs (AMD EPYC).", "PBEsol+U single point (14 atoms, 16 k-points, spin-polarised): 10 s on 4 vCPUs (AMD EPYC).", "HSE06 single point (14 atoms, 30 k-points, spin-polarised): 2.5 min on 16 vCPUs (AMD EPYC).", "HSE06 single point, 2 runs (spin-polarised, cell with vacuum): 75 s (28 atoms, 6 k-points) and 1.9 min (42 atoms, 4 k-points) on 16 vCPUs.", "Together these used 13 vCPU-hours.", "These runs were for 3 cuts of its faces together."]}}